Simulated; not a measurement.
{"material": "amorphous In₆₈Ga₂₅Al₇ oxide", "family": "amorphous oxide semiconductors", "design": {"base": "In", "second": "Ga", "second_percent": 25, "third": "Al", "third_percent": 7, "fourth": null, "fourth_percent": 0}, "nominal_atomic_percent": {"Al": 2.8, "Ga": 10.0, "In": 27.2, "O": 60.0}, "method": "One cell of this glass, which learned potentials quenched from the melt and DFT then relaxed. One cell's values scatter about the glass's. Springs kept the hot anions from pairing. So fast a quench leaves more disorder than a real glass has, and the composition may really crystallise or unmix. VASP then calculated the cells in r²SCAN+rVV10 at one k-point, without spin. A cell counts as relaxed if no force is over 0.15 eV/Å. A learned potential proposes how the ions follow a strain or a field, and directions in which it slides are pinned. That can leave one cell's modulus a fifth too high. The moduli are Voigt's averages, an upper bound. Neighbours are counted within 1.32 times the cation's usual distance to its three nearest anions, and their means are over the cations. The mean bond length averages each kind of bond's median. The formation energy is from the elements' crystals and molecules, whose runs had their own cutoff and k-meshes, with no correction. The electrons' responses are plain r²SCAN's. ε∞ is from our DFT code, by perturbation theory on a 3×3×3 mesh, with the cells as VASP had relaxed them. The ions' part of κ is VASP's, with Born charges from a finite field at one k-point. The spectrum is VASP's, of independent electrons on a 3×3×3 mesh, with the empty bands raised by HSE06's shift. Tauc's line is fitted where α is 30,000 to 200,000 per cm, and no gap is given where it ends well below the cells' lowest transitions. The index is at 633 nm, from our DFT code's ε∞, with that spectrum's dispersion.", "check_against_measurements": {"summary": "Against measurements on dense films and bulk glasses of oxides and oxynitrides, this method's mean error, and its root-mean-square error in a change, were: density 1% low and 5% (45 cases); Young's modulus 18% low and 21% (29 cases); index 1% high and 3% (34 cases); dielectric constant κ 3% low and 37% (76 cases); Tauc gap 13% low and 23% (31 cases, and 1 with no value). Over amorphous materials of all sorts, they were 1% high and 2% for 50 bond lengths, and 1% high and 13% for 53 coordination numbers. No formation energy or thermal conductivity was compared. Those cases had ε∞ from VASP's finite field at one k-point, so the index and κ with our DFT code's ε∞ haven't been compared with measurements.", "properties": {"density": {"bar": "met", "least_change_taken_as_resolved": "12%"}, "Young's modulus": {"bar": "missed, with an error in a change of 21% (23% among films), against a bar of 11% and 64% for predicting no change", "least_change_taken_as_resolved": "26%"}, "refractive index": {"bar": "missed, with an error in a change of 4.1% among films, against a bar of 3.5% and 19% for predicting no change", "least_change_taken_as_resolved": "7%"}, "dielectric constant κ": {"bar": "missed, with an error in a change of 37% (45% among films), against a bar of 15% and 90% for predicting no change", "least_change_taken_as_resolved": "57%"}, "mean bond length": {"bar": "missed, with an error in a change of 2.7% among films, against a bar of 2% and 22% for predicting no change", "least_change_taken_as_resolved": "4%"}, "mean coordination number": {"bar": "missed, with an error in a change of 13% (15% among films), against a bar of 10% and 69% for predicting no change", "least_change_taken_as_resolved": "17%"}}}, "atoms_in_the_cell": {"Al": 3, "Ga": 10, "In": 27, "O": 60}, "density_g_per_cm3": 6.295, "youngs_modulus_gpa": 118.726, "mean_coordination": 5.275, "mean_bond_length_angstrom": 2.081, "formation_energy_ev_per_atom": -1.967, "static_dielectric_constant": 14.059, "refractive_index": 2.078, "bulk_modulus_gpa": 111.334, "shear_modulus_gpa": 44.895, "electronic_dielectric_constant": 4.117, "hse06_gap_between_levels_at_gamma_ev": 2.421, "failures": [], "structure_from_the_learned_potential": {"cubic_cell_side_angstrom": 10.864, "positions_angstrom": {"Al": [[7.169, 0.53, 3.812], [9.126, 5.09, 8.102], [5.486, 8.637, 9.006]], "Ga": [[1.875, 4.948, 5.316], [4.836, 4.966, 3.965], [1.462, 2.436, 0.598], [3.733, 4.721, 1.064], [4.071, 3.0, 9.363], [10.16, 0.253, 7.578], [6.607, 2.127, 0.506], [7.313, 10.044, 0.686], [6.348, 5.984, 6.609], [6.821, 4.839, 9.783]], "In": [[4.018, 10.437, 4.62], [1.906, 9.949, 2.386], [0.744, 7.676, 7.646], [5.233, 7.412, 1.149], [0.82, 10.575, 10.177], [4.675, 2.64, 6.183], [7.895, 3.288, 5.491], [8.782, 8.592, 8.999], [10.859, 5.542, 10.256], [7.256, 4.875, 2.072], [3.078, 10.621, 7.797], [9.283, 2.513, 10.228], [6.842, 9.125, 6.504], [0.982, 2.824, 8.022], [6.558, 0.782, 8.457], [3.433, 5.846, 8.416], [9.607, 1.251, 2.373], [9.922, 9.508, 4.744], [3.367, 7.628, 5.573], [2.603, 7.899, 10.862], [9.956, 8.254, 1.653], [4.081, 2.185, 2.769], [10.633, 4.499, 2.563], [9.492, 6.27, 4.985], [1.245, 1.599, 4.821], [6.931, 8.055, 3.769], [4.083, 10.814, 0.048]], "O": [[7.205, 5.229, 8.025], [9.092, 7.836, 3.494], [5.937, 6.33, 3.094], [10.602, 10.193, 2.881], [8.696, 4.783, 3.545], [6.68, 5.941, 0.371], [7.745, 0.292, 2.127], [2.74, 9.728, 9.671], [8.305, 1.812, 4.161], [4.485, 7.474, 9.834], [6.601, 8.75, 1.864], [9.118, 4.692, 6.356], [1.19, 0.728, 8.207], [10.635, 9.508, 8.614], [2.625, 0.798, 3.469], [10.851, 4.533, 8.445], [1.658, 6.689, 9.456], [5.186, 4.073, 2.211], [3.318, 5.866, 4.472], [6.583, 2.025, 6.744], [7.622, 0.944, 10.308], [9.744, 6.762, 8.646], [6.955, 7.97, 8.34], [2.44, 8.784, 7.042], [2.519, 9.037, 4.179], [8.693, 4.455, 9.79], [5.247, 9.905, 7.723], [8.028, 3.008, 1.278], [2.186, 2.815, 9.77], [0.064, 3.721, 0.576], [8.249, 10.361, 7.675], [0.884, 8.905, 0.762], [2.155, 0.681, 0.793], [5.25, 8.779, 5.026], [10.675, 0.316, 5.767], [3.715, 9.184, 1.381], [3.355, 0.936, 6.104], [10.506, 1.155, 0.376], [3.838, 3.368, 4.458], [4.762, 6.769, 7.055], [7.74, 9.949, 4.715], [0.484, 5.495, 4.23], [6.098, 4.534, 5.38], [2.648, 3.389, 1.692], [1.987, 6.117, 6.771], [5.928, 9.793, 10.302], [5.116, 1.36, 1.166], [10.275, 7.942, 6.035], [3.371, 6.457, 1.411], [10.329, 6.245, 1.257], [1.396, 3.268, 6.002], [8.822, 9.121, 0.14], [4.082, 4.731, 10.138], [4.451, 1.175, 9.073], [0.206, 2.469, 3.15], [6.067, 3.148, 9.89], [7.459, 7.158, 5.671], [5.487, 0.93, 3.999], [3.856, 3.8, 7.69], [9.752, 1.946, 8.247]]}}, "structure_relaxed_by_dft": {"cubic_cell_side_angstrom": 10.847, "positions_angstrom": {"Al": [[7.152, 0.54, 3.812], [9.102, 5.075, 8.099], [5.467, 8.613, 8.978]], "Ga": [[1.909, 4.928, 5.29], [4.835, 4.967, 3.95], [1.455, 2.428, 0.602], [3.747, 4.71, 1.056], [4.077, 2.985, 9.345], [10.139, 0.252, 7.563], [6.614, 2.105, 0.539], [7.31, 10.038, 0.668], [6.34, 5.973, 6.591], [6.777, 4.823, 9.769]], "In": [[4.001, 10.43, 4.621], [1.886, 9.932, 2.39], [0.744, 7.647, 7.637], [5.233, 7.409, 1.144], [0.802, 10.543, 10.169], [4.668, 2.646, 6.153], [7.905, 3.274, 5.504], [8.766, 8.57, 8.97], [10.829, 5.536, 10.249], [7.281, 4.882, 2.071], [3.067, 10.612, 7.795], [9.261, 2.511, 10.186], [6.827, 9.11, 6.489], [1.001, 2.83, 8.008], [6.554, 0.801, 8.444], [3.435, 5.838, 8.401], [9.572, 1.288, 2.356], [9.907, 9.497, 4.729], [3.356, 7.631, 5.564], [2.59, 7.88, 0.0], [9.926, 8.243, 1.649], [4.067, 2.191, 2.774], [10.631, 4.491, 2.561], [9.492, 6.26, 4.977], [1.244, 1.597, 4.811], [6.927, 8.044, 3.758], [4.067, 10.788, 0.058]], "O": [[7.182, 5.193, 8.006], [9.086, 7.824, 3.493], [5.942, 6.323, 3.082], [10.566, 10.201, 2.86], [8.698, 4.758, 3.556], [6.668, 5.937, 0.38], [7.697, 0.325, 2.116], [2.726, 9.701, 9.662], [8.301, 1.807, 4.165], [4.461, 7.449, 9.801], [6.628, 8.727, 1.849], [9.109, 4.693, 6.354], [1.182, 0.739, 8.215], [10.621, 9.481, 8.594], [2.626, 0.797, 3.458], [10.817, 4.504, 8.454], [1.655, 6.653, 9.451], [5.204, 4.046, 2.209], [3.328, 5.893, 4.444], [6.575, 2.033, 6.743], [7.615, 0.915, 10.294], [9.724, 6.744, 8.627], [6.939, 7.939, 8.322], [2.434, 8.773, 7.046], [2.472, 9.035, 4.195], [8.663, 4.456, 9.792], [5.237, 9.89, 7.704], [8.05, 2.995, 1.291], [2.202, 2.83, 9.765], [0.066, 3.722, 0.579], [8.231, 10.342, 7.651], [0.874, 8.876, 0.767], [2.147, 0.67, 0.797], [5.237, 8.774, 5.001], [10.671, 0.307, 5.755], [3.711, 9.163, 1.402], [3.335, 0.945, 6.099], [10.486, 1.16, 0.361], [3.77, 3.391, 4.456], [4.753, 6.767, 7.035], [7.724, 9.939, 4.699], [0.503, 5.494, 4.215], [6.087, 4.505, 5.363], [2.637, 3.399, 1.698], [1.991, 6.098, 6.763], [5.901, 9.757, 10.288], [5.091, 1.36, 1.166], [10.272, 7.933, 6.024], [3.369, 6.445, 1.406], [10.28, 6.233, 1.265], [1.38, 3.263, 5.992], [8.828, 9.12, 0.121], [4.155, 4.726, 10.112], [4.438, 1.156, 9.056], [0.218, 2.468, 3.142], [6.085, 3.09, 9.862], [7.457, 7.148, 5.656], [5.474, 0.966, 4.027], [3.838, 3.791, 7.672], [9.695, 1.952, 8.2]]}}, "run_times": ["r²SCAN response to a field in our DFT code, 4 runs (100 atoms): 27 to 29 s each on one H100."]}